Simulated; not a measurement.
{"formula": "InNbF6", "space_group": "R-3m", "property": "band gap", "method": {"name": "HSE06, without phonons or spin–orbit coupling, but for the values that name the coupling", "program": "dft", "known_error": "We have no test on such crystals, and in our tests on other compounds of early transition metals HSE06 was usually wider than the measured gap, mostly an edge of absorption, by 0.4 to 1.0 eV."}, "notes": ["Coordinates of k are in the reciprocal axes of the conventional cell."], "values": {"band_gap_eV": 4.71, "gap_type": "indirect", "valence_top_at": "zone-boundary point k = (0.5, 0, 0.5)", "conduction_bottom_at": "zone-boundary point k = (0, 0, 1.5)", "least_direct_gap_eV": 4.81, "least_direct_gap_at": "zone-boundary point k = (0.5, 0, 0.5)", "band_gap_with_spin_orbit_eV": 4.67}, "structure": {"cell": {"a": 5.564, "c": 15.487}, "sites": [["In", "3a", 0, 0, 0], ["Nb", "3b", 0, 0, 0.5], ["F", "18h", 0.1604, 0.8396, 0.4282]], "relaxed_in": "r²SCAN", "starting_structure": "a calculated one from the Alexandria database"}, "ground_state": {"method": "r²SCAN", "program": "dft", "energy_above_hull_meV_per_atom": 46, "band_gap_eV": 3.97, "magnetic_order": "none"}, "notes_on_the_results": {"notes": ["The gap with spin–orbit coupling is HSE06's, less the 0.04 eV that the coupling takes from the gap in r²SCAN on this structure.", "The remaining notes are on the crystal's structure and ground state.", "The crystal lies 46 meV per atom above another structure of this formula, one from our own calculations in space group P2/c."]}, "run_times": {"this_property": ["HSE06 single point with band energies (8 atoms, 50 k-points, bands at 2 k-points): 9 s on 16 vCPUs (AMD EPYC).", "r²SCAN+SOC single point with band energies (8 atoms, 4×4×4 k-mesh, with a search for the band edges over many further k-points): 6 s on 16 vCPUs (Intel Xeon).", "Together these used 4.0 vCPU-minutes.", "Of these, the runs added for a study of the band edges with spin–orbit coupling (methods run: r²SCAN+SOC) used 96 vCPU-seconds.", "A calculation may also rest on runs that weren't added for it."]}}